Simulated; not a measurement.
{"formula": "AgSnSbSe3", "space_group": "P2_1/m", "property": "refractive index and optical absorption", "method": {"name": "r²SCAN+rVV10 by independent particles, moved to HSE06's gap, without excitons, local fields, phonons or spin–orbit coupling", "program": "dft", "known_error": "In our tests on 54 crystals with direct gaps over 1.2 eV, it missed the refractive index measured below the gap by 3% on average, while Abbe numbers were about a quarter too high, and absorption near the edge was often only half the measured."}, "notes": ["If p, d or f levels of Sb form a band edge, spin–orbit coupling mixes them, which can shrink the spread between polarisations.", "The onsets share the error of HSE06's gap. In our tests on 80 compounds of Cu or Ag, HSE06 missed the measured gap by 0.35 eV on average, and was usually too narrow.", "Coordinates of k are in the reciprocal axes of the conventional cell.", "The remaining notes are on the crystal's structure and ground state.", "r²SCAN+rVV10 puts Cu's and Ag's filled d levels too high, so such a compound's gap is typically 0.6 to 1.1 eV too narrow, and can close."], "caution": "Some of these results are doubtful; see the notes after them.", "structure": {"cell": {"a": 8.505, "b": 4.016, "c": 9.248, "beta": 100.44}, "sites": [["Ag", "2e", 0.0747, 0.25, 0.0951], ["Sn", "2e", 0.2102, 0.25, 0.7746], ["Sb", "2e", 0.6836, 0.25, 0.6278], ["Se", "2e", 0.1001, 0.25, 0.3839], ["Se", "2e", 0.5785, 0.25, 0.3384], ["Se", "2e", 0.74, 0.25, -0.0028]], "relaxed_in": "r²SCAN+rVV10", "starting_structure": "a calculated one from the Alexandria database"}, "values": {"refractive_index_at_long_wavelengths": 4.12, "electronic_permittivity": 17.0, "refractive_index_at_589_nm": 4.97, "refractive_index_at_589_nm_by_polarisation": {"at 50° from a": 4.03, "at 39° from c": 5.02, "along b": 5.74}, "birefringence_at_long_wavelengths": 0.78, "birefringence_at_589_nm": 1.706, "abbe_number": null, "onset_of_direct_absorption_at_1_per_μm_eV": 1.14, "onset_above_band_gap_eV": 0.23, "onset_of_direct_absorption_at_10_per_μm_eV": 1.53, "direct_absorption_at_589_nm_per_μm": 47, "efficiency_of_an_ideal_solar_cell_0.5_μm_thick_by_direct_absorption_percent": 24.1}, "ground_state": {"method": "r²SCAN+rVV10", "program": "dft", "energy_above_hull_meV_per_atom": 73, "magnetic_order": "none"}, "notes_on_the_results": {"notes": ["Every transition is moved up by 0.25 eV, which makes the least direct gap 1.14 eV, as in HSE06. The band gap in HSE06 is 0.91 eV, and without phonons nothing is absorbed between the two.", "The transition across r²SCAN+rVV10's least direct gap, at a point near k = (0, 0.08, 0.5), is allowed: its Kane energy 2|p|²/m is 1.84 eV, as a mean over polarisations.", "Some polarisation reaches 1 per μm at 1.14 eV, and at 1.24 eV all of them do, a spread of 0.10 eV. The first polarisation lies along b and the last at 25° from c, 90° apart.", "Up to 8 eV, the mean ε₂, smoothed by 0.1 eV, has a peak of 24 at 2.3 eV.", "Light of 589 nm lies above the direct gap, so the index there is the real part of a complex one, which we haven't tested and which can change fast with the wavelength. The mean index doesn't rise from 656 nm to 486, where it is 5.38 and 3.99, so it has no Abbe number.", "Sunlight (AM1.5G) offers 52.1 mA/cm² above the band gap of 0.91 eV, of which a film 500 nm thick on a mirror, with no reflection at its front, absorbs 42.4 by direct transitions. With only the radiative loss of a perfect absorber with that gap, a film's efficiency would be 24.1%.", "Spin–orbit coupling, which is left out, narrows the least direct gap by 0.06 eV, and may move the onsets by as much."]}, "run_times": {"this_property": ["HSE06 single point with band energies (12 atoms, 48 k-points, bands at 9 k-points): 49 s on 16 vCPUs (AMD EPYC).", "HSE06 single point (12 atoms, 48 k-points): 28 s on 16 vCPUs (AMD EPYC).", "r²SCAN+rVV10 single point with independent-particle optics (12 atoms, 108 k-points, 153 bands, k·p interpolation between the k-points): 39 s on 16 vCPUs (AMD EPYC).", "r²SCAN+rVV10 single point with independent-particle optics (12 atoms, 108 k-points, 1 k-point for the optics, 19 empty bands): 22 s on 16 vCPUs (AMD EPYC).", "Together these used 37 vCPU-minutes."]}}